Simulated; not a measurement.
{"formula": "CaFe3Si4O12", "space_group": "C2", "property": "dielectric response", "method": {"name": "r²SCAN+U (U = 2.5 eV on Fe) finite displacements for the vibrations and the Born charges, by forces and Berry phases, and HSE06 perturbation theory for the electronic permittivity, at 0 K, in its magnetic order", "program": "dft", "known_error": "In our tests of this method on magnetic insulators in which HSE06 gave a value, most of them with a U, the electronic permittivity was typically 5% from the measured one (12 crystals, whose mean errors reached 10%), and the static one typically 7% (15, many measured at room temperature, whose mean errors reached 21%)."}, "notes": ["Perturbation theory here doesn't take r²SCAN with spin, so the electronic permittivity is HSE06's, on the same structure.", "The indices and the reflectance, at normal incidence, hold well below the gap and above the vibrations, and the polarisability is by Clausius and Mossotti's relation. A single permittivity is a mean over directions, and the single index and the reflectance follow from the mean electronic permittivity. The principal indices are listed lowest first, and the birefringence is their spread.", "Tensors have x along a and y in the plane of a and b, and a Born tensor is that of the atom at its site's listed position, with a row for each direction of the field. An element's sites are numbered in the structure's order.", "The listed frequencies are harmonic, at Γ and transverse, with each degenerate set given once, and a negative one is imaginary. Stability away from Γ wasn't calculated.", "The remaining notes are on the crystal's structure and ground state.", "In our tests on oxides, the gap in r²SCAN with a U missed measured ones by 0.5 eV on average, and was about as often too wide as too narrow.", "r²SCAN+U can choose the wrong magnetic order, or give one to a crystal that really has none."], "caution": "Some of these results are doubtful; see the notes after them.", "values": {"static_permittivity": null, "electronic_permittivity": 3.09, "ionic_permittivity": null, "refractive_index": 1.76, "principal_refractive_indices": [1.744, 1.748, 1.78], "birefringence": 0.036, "reflectance_below_the_gap": 0.075, "electronic_polarisability_Å3_per_formula_unit": 21.9, "static_permittivity_tensor": null, "electronic_permittivity_tensor": [[3.05, 0, 0.03], [0, 3.05, 0], [0.03, 0, 3.16]], "born_charges_e": [{"site": "Ca", "mean": 2.45, "tensor": [[2.27, 0, -0.01], [0, 2.44, 0], [0.15, 0, 2.64]]}, {"site": "Fe1", "mean": 2.26, "tensor": [[2.18, 0, 0], [0, 2.45, 0], [-0.08, 0, 2.17]]}, {"site": "Fe2", "mean": 2.34, "tensor": [[2.08, 0, 0.16], [0, 2.16, 0], [0.16, 0, 2.78]]}, {"site": "Fe3", "mean": 2.31, "tensor": [[2.42, 0, 0.03], [0, 2.43, 0], [-0.02, 0, 2.09]]}, {"site": "Si1", "mean": 3.32, "tensor": [[3.36, -0.24, 0.08], [-0.06, 3.15, -0.29], [0.17, -0.26, 3.46]]}, {"site": "Si2", "mean": 3.29, "tensor": [[3.32, 0.42, 0.1], [-0.05, 3.13, 0.16], [0.06, 0.03, 3.43]]}, {"site": "O1", "mean": -1.87, "tensor": [[-1.68, 0.59, -0.25], [0.55, -2.01, 0.31], [-0.22, 0.17, -1.94]]}, {"site": "O2", "mean": -1.86, "tensor": [[-2.24, -0.05, -0.27], [-0.04, -1.64, 0.02], [-0.25, 0.04, -1.69]]}, {"site": "O3", "mean": -1.86, "tensor": [[-2.22, -0.09, -0.22], [-0.03, -1.65, 0.02], [-0.32, 0, -1.72]]}, {"site": "O4", "mean": -1.9, "tensor": [[-1.87, -0.69, -0.12], [-0.52, -2.11, -0.12], [-0.09, 0, -1.71]]}, {"site": "O5", "mean": -1.92, "tensor": [[-1.56, -0.24, 0.25], [-0.14, -1.8, 0.62], [0.23, 0.69, -2.39]]}, {"site": "O6", "mean": -1.89, "tensor": [[-1.58, 0.1, 0.34], [0.14, -1.8, -0.59], [0.31, -0.64, -2.28]]}], "infrared_active_frequencies_cm-1": [-80, 120, 126, 134, 140, 144, 159, 166, 168, 177, 180, 203, 216, 231, 254, 256, 266, 274, 281, 283, 302, 304, 318, 319, 343, 350, 363, 383, 385, 404, 426, 430, 458, 458, 483, 485, 503, 504, 508, 525, 542, 619, 652, 710, 736, 860, 876, 901, 905, 928, 972, 981, 992, 996, 998, 1013, 1040], "permittivity_that_each_adds": null, "other_optical_frequencies_cm-1": [], "highest_polar_longitudinal_frequency_cm-1": 1110}, "structure": {"cell": {"a": 9.795, "b": 9.069, "c": 5.246, "beta": 106.13}, "sites": [["Ca", "2a", 0, 0.0016, 0], ["Fe", "2a", 0, 0.6129, 0], ["Fe", "2b", 0, 0.4415, 0.5], ["Fe", "2b", 0, 0.7994, 0.5], ["Si", "4c", 0.2042, 0.2898, 1.0015], ["Si", "4c", 0.2087, 0.1099, 0.51], ["O", "4c", 0.1185, 0.4378, 0.8825], ["O", "4c", 0.1195, 0.615, 0.4034], ["O", "4c", 0.1249, 0.7958, 0.9086], ["O", "4c", 0.138, 0.954, 0.4193], ["O", "4c", 0.1473, 0.221, 0.2477], ["O", "4c", 0.1507, 0.1669, 0.7597]], "relaxed_in": "r²SCAN+U (U = 2.5 eV on Fe)", "starting_structure": "a calculated one from the Materials Project"}, "ground_state": {"method": "r²SCAN+U", "program": "dft", "energy_above_hull_meV_per_atom": 7, "magnetic_order": "antiferromagnetic"}, "notes_on_the_results": {"notes": ["The static permittivity is too unsure to count as a result. A vibration at Γ is imaginary, at 80i cm⁻¹, so in r²SCAN+U the crystal would distort, unless zero-point motion or heat holds it. The ions' response holds only at a minimum. Moving the atoms along the vibration at 80i cm⁻¹ would lower the space group to P1. From the electrons and the real vibrations alone, the static permittivity would be 7.94 along b, and from 7.02 to 8.49 in the plane of a and c, with a mean of 7.81. That leaves out a polar vibration that came out imaginary or at zero, so a real crystal's value may be far higher for a field along that vibration's dipole.", "The lowest optical vibration's kinetic energy is 55% O, 25% Fe and 14% Ca, and the highest one's 60% O and 40% Si.", "By site, the lowest vibration's kinetic energy is 20% O4, 18% Fe3, 15% O2 and 14% Ca.", "For comparison, the crystal was relaxed again and calculated wholly in PBEsol, with a U of 3.5 eV on Fe. Its volume there is 0.2% smaller. Its gap on the k-mesh is then 2.39 eV. That gives a mean electronic permittivity of 3.45 and no firm static one, with the lowest vibration at 30i cm⁻¹. That relaxation, and any run in PBEsol with phonons or Berry phases, count in this record's times, but not in its values."]}, "run_times": {"this_property": ["r²SCAN+U finite-difference Γ-point phonons with their ground state (40 atoms, 45 k-points, spin-polarised): 2.6 h on 16 vCPUs (Intel Xeon).", "r²SCAN+U single point with Berry-phase polarisation, 40 runs (40 atoms, 72 k-points, spin-polarised): 3.3 to 46 min each on 4 vCPUs, summing to 6.7 h.", "r²SCAN+U single point with Berry-phase polarisation, 16 runs (40 atoms, 72 k-points, spin-polarised): 76 s to 5.3 min each on 16 vCPUs, summing to 37 min.", "r²SCAN+U single point with Berry-phase polarisation, 5 runs (40 atoms, 72 k-points, spin-polarised): 7 to 8 s each on one H100 GPU, summing to 38 s.", "HSE06 single point (40 atoms, 12 k-points, spin-polarised): 22 min on 16 vCPUs (AMD EPYC).", "HSE06 DFPT permittivity and Born charges with their ground state (40 atoms, 12 k-points, further k-points of its own for the field's response, spin-polarised): 7.5 min on 32 vCPUs (AMD EPYC).", "PBEsol+U single point, 3 runs (40 atoms, spin-polarised): from 64 s to 2.4 min (both of those: 24 k-points) on 4 vCPUs, summing to 5.5 min.", "PBEsol+U search for the lowest filling of the orbitals (40 atoms, 6 k-points, spin-polarised, light settings): 2.6 min on 4 vCPUs (Intel Xeon Platinum 8488C).", "PBEsol+U relaxation (40 atoms, 24 k-points, spin-polarised, 6 steps): 6 s on one H100 GPU.", "PBEsol+U single point with band energies (40 atoms, 84 k-points, bands at 81 k-points, spin-polarised): 4.1 min on 4 vCPUs (AMD EPYC 9R45).", "PBEsol+U single point with band energies (40 atoms, 84 k-points, bands at 25 k-points, spin-polarised): 41 s on 16 vCPUs (AMD EPYC).", "PBEsol+U DFPT Γ-point phonons, permittivity and Born charges with their ground state (40 atoms, 45 k-points, 96-point k-mesh for the field's response in a reduced basis, spin-polarised): 10 min on one H100 GPU.", "Together these used 89 vCPU-hours and 11 min of an H100."]}}